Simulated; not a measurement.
{"formula": "BiOBr", "space_group": "P4/nmm", "property": "the gap and the moments in a hybrid functional", "method": {"name": "a hybrid functional, starting from the crystal as relaxed in r²SCAN+rVV10", "program": "dft", "settings": {"hybrid": "PBE0"}, "run_in": "PBE0", "as_run": ["The DFT code calculated the crystal as relaxed in r²SCAN+rVV10, with no atom moved, in PBE0, which has 25% exact exchange at every range, with the rest of exchange and correlation from PBE."], "in_general": "Bands and any moments are made self-consistent in the hybrid from the ground state's magnetic order, with atoms held and without spin–orbit coupling. The less a crystal screens, the more exact exchange it needs. In our tests against 125 nonmagnetic solids' measured gaps, HSE06 was mostly nearer where PBE0 gave under 5 eV, which averaged 0.5 too wide. PBE0 was nearer above. Beyond 6.5 eV both fell short. The DFT code gives the levels and the moments, and our own scripts find the band edges among them.", "caveats": ["Spin–orbit coupling, which is left out, may narrow this gap. In our tests on 266 insulators with bismuth, pooled over methods from PBE and r²SCAN to hybrids and G₀W₀, it took 0.45 eV off the gap in the median, and up to 1.7."]}, "notes": ["The DFT code calculated the crystal as relaxed in r²SCAN+rVV10, with no atom moved, in PBE0, which has 25% exact exchange at every range, with the rest of exchange and correlation from PBE."], "structure": {"origin_choice": 2, "cell": {"a": 3.919, "c": 8.161}, "sites": [["Bi", "2c", 0.25, 0.25, 0.1525], ["O", "2a", 0.75, 0.25, 0], ["Br", "2c", 0.25, 0.25, 0.6576]], "relaxed_in": "r²SCAN+rVV10", "starting_structure": "a measured one from the Crystallography Open Database"}, "values": {"band_gap_by_PBE0_in_eV": 3.72}, "notes_on_the_results": {"notes": ["Band gap (PBE0): 3.72 eV, indirect, from a point near k = (0.4, 0, 0.5) to Z. The least direct gap is 3.98 eV, at Z. Spin–orbit coupling, which is left out, may narrow this gap. In our tests on 266 insulators with bismuth, pooled over methods from PBE and r²SCAN to hybrids and G₀W₀, it took 0.45 eV off the gap in the median, and up to 1.7. r²SCAN+rVV10's own gap is 2.51 eV, and its least direct gap is 2.74 eV. Here k is in the reciprocal axes of the conventional cell."]}, "run_times": {"this_calculation": ["PBE0 single point with band energies (6 atoms, 64 k-points, bands at 2 k-points): 11 s on 16 vCPUs (AMD EPYC)."]}}